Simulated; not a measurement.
{"formula": "Ag2MgGeTe4", "space_group": "I-42m", "property": "effective masses", "method": {"name": "r²SCAN+rVV10 without spin–orbit coupling or phonons, as the bare bands' conductivity masses, averaged over each edge's carriers at 300 K", "program": "The DFT code and BoltzTraP2 26.3.1", "known_error": "In our tests against HSE06 with spin–orbit coupling, r²SCAN's mean masses were 8% off for the electrons of 12 semiconductors and 13% off for the holes of nine, which were mostly too light."}, "notes": ["A carrier's mass is the harmonic mean over directions.", "The distance to the next band is the least at one k-point, among the states within 0.1 eV of the edge.", "A density-of-states mass gives the effective density of states at 300 K, and can lie under the conductivity mass where a band isn't parabolic.", "Spin–orbit coupling on its heavy atoms can change the masses markedly.", "Spin–orbit coupling splits a degenerate valence top, and can make the holes' density-of-states mass lighter.", "The remaining notes are on the crystal's structure and ground state.", "The ground state's two gaps alone don't show whether spin–orbit coupling has inverted the bands.", "r²SCAN+rVV10 puts Cu's and Ag's filled d levels too high, so such a compound's gap is typically 0.6 to 1.1 eV too narrow, and can close.", "With spin–orbit coupling a gap in r²SCAN+rVV10 is usually too narrow, unless the bands are inverted, so it needn't be nearer the real one than the gap without."], "structure": {"cell": {"a": 6.311, "c": 12.633}, "sites": [["Ag", "4d", 0, 0.5, 0.25], ["Mg", "2a", 0, 0, 0], ["Ge", "2b", 0, 0, 0.5], ["Te", "8i", 0.2353, 0.2353, 0.377]], "relaxed_in": "r²SCAN+rVV10", "starting_structure": "a calculated one, made by putting other elements into a structure from the Materials Project or the Crystallography Open Database and relaxing it with the learned potential PET-OMat"}, "values": {"electron_mass_mₑ": 0.13, "electron_masses_by_direction_mₑ": {"in the ab plane": 0.12, "along c": 0.15}, "electron_density_of_states_mass_mₑ": 0.11, "effective_density_of_conduction_states_at_300_K_per_cm3": 9.1e+17, "conduction_bottom_at": "Γ", "distance_to_the_next_conduction_band_eV": 1.45, "hole_mass_mₑ": 0.52, "hole_masses_by_direction_mₑ": {"in the ab plane": 0.51, "along c": 0.55}, "hole_density_of_states_mass_mₑ": 1.1, "effective_density_of_valence_states_at_300_K_per_cm3": 2.8e+19, "valence_top_at": "Γ", "distance_to_the_next_valence_band_eV": 0.0}, "ground_state": {"method": "r²SCAN+rVV10", "program": "dft", "energy_above_hull_meV_per_atom": 37, "magnetic_order": "none"}, "notes_on_the_results": {"notes": ["Two bands meet at the valence top."]}, "run_times": {"this_property": ["r²SCAN+rVV10 single point with band energies (8 atoms, 5×5×5 k-mesh, bands at 27 k-points): 63 s on 4 vCPUs (Intel Xeon).", "r²SCAN+rVV10 single point with band energies, 5 runs (8 atoms, 5×5×5 k-mesh): from 27 s (bands at 138 k-points) to 35 s (bands at 320 k-points) on 16 vCPUs, summing to 2.5 min.", "BoltzTraP2, band interpolation and Boltzmann transport (8 atoms, 4 bands, 574 irreducible k-points): 10 s on 4 vCPUs (Intel Xeon).", "Together these used 45 vCPU-minutes."]}}